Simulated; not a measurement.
{"formula": "GeS2", "space_group": "I4_1/acd", "property": "Seebeck coefficient against doping and temperature", "of": {"carriers": "holes"}, "method": {"name": "Boltzmann equation at a constant relaxation time, on HSE06's bands without spin–orbit coupling, as our own script fitted them to its levels and r²SCAN's", "program": "The DFT code and BoltzTraP2 26.3.1", "known_error": "In our only tests with gaps over 1 eV in r²SCAN, on three oxides and TiCoSb, whose gaps reach 2.2 eV, it fell short of all 14 measured coefficients, typically by a third. Those tests were with spin–orbit coupling."}, "notes": ["BoltzTraP2 interpolated the bands from 55 k-points that symmetry leaves distinct, and misses further points near the edges by about 5 meV.", "Each mass is that of one parabolic band with as many holes and the same conductivity or Seebeck coefficient.", "The values without an axis are for grains of all orientations side by side.", "While one sign of carrier conducts, the coefficient depends on how the relaxation time changes with energy, and not on its length. The second set of values has scattering in proportion to the density of states, which in doped crystals missed measurements by more, nearly always falling short, and sometimes had the wrong sign.", "The highest power factor is sought among the dopings of 10¹⁷ to 10²¹ per cm³ that give the coefficient the carriers' own sign, and leave the Fermi level within 0.5 eV of the gap.", "Doping only moves the Fermi level in the static crystal's bands, which is crude at 10²¹ per cm³. Phonon drag and polarons are left out, and whether the crystal can be so doped or so heated isn't calculated.", "The remaining notes are on the crystal's structure and ground state.", "The gap in r²SCAN+rVV10 is typically 20 to 30% too narrow, by our tests."], "values": {"net_doping_per_cm3": [1e+18, 1e+19, 1e+20, 1e+21], "seebeck_coefficient_microvolt_per_K": {"300 K": [681, 482, 285, 86], "600 K": [727, 529, 330, 128], "900 K": [763, 564, 366, 168]}, "seebeck_coefficient_with_scattering_by_density_of_states_microvolt_per_K": {"300 K": [630, 433, 244, 84], "600 K": [706, 508, 310, 112], "900 K": [741, 543, 344, 144]}, "seebeck_coefficient_by_axis_microvolt_per_K": {"a": {"300 K": [686, 487, 290, 87], "600 K": [728, 529, 330, 126], "900 K": [761, 562, 364, 164]}, "c": {"300 K": [658, 460, 264, 78], "600 K": [725, 526, 328, 135], "900 K": [774, 575, 378, 185]}}, "conductivity_over_relaxation_time_1e18_per_ohm_m_s": {"300 K": [0.0098, 0.097, 0.95, 7.8], "600 K": [0.0065, 0.065, 0.64, 5.2], "900 K": [0.0043, 0.043, 0.42, 3.6]}, "conductivity_over_relaxation_time_by_axis_1e18_per_ohm_m_s": {"a": {"300 K": [0.012, 0.12, 1.2, 10], "600 K": [0.0081, 0.081, 0.8, 6.6], "900 K": [0.0054, 0.054, 0.53, 4.5]}, "c": {"300 K": [0.0054, 0.053, 0.51, 3.6], "600 K": [0.0032, 0.032, 0.31, 2.5], "900 K": [0.0022, 0.022, 0.21, 1.8]}}, "fermi_level_below_the_valence_band_top_eV": {"300 K": [-0.14, -0.08, -0.02, 0.06], "600 K": [-0.35, -0.23, -0.11, 0.03], "900 K": [-0.57, -0.39, -0.21, -0.02]}, "conductivity_mass_in_electron_masses": {"300 K": [2.9, 2.9, 3.0, 3.6], "600 K": [4.3, 4.4, 4.4, 5.4], "900 K": [6.5, 6.5, 6.6, 7.8]}, "seebeck_mass_in_electron_masses": {"300 K": [4.3, 4.3, 4.2, 3.0], "600 K": [3.1, 3.1, 3.0, 2.4], "900 K": [2.7, 2.7, 2.7, 2.4]}, "highest_power_factor_over_relaxation_time_1e10_W_per_m_K2_s": {"300 K": 10, "600 K": 10, "900 K": 10}, "doping_at_that_power_factor_per_cm3": {"300 K": 3e+20, "600 K": 5e+20, "900 K": 7e+20}, "seebeck_coefficient_at_that_power_factor_microvolt_per_K": {"300 K": 184, "600 K": 196, "900 K": 197}, "gap_of_these_bands_eV": 3.36}, "structure": {"origin_choice": 2, "cell": {"a": 11.046, "c": 18.837}, "sites": [["Ge", "32g", 0.0943, 0.1247, 0.3109], ["S", "16d", 0, 0.25, 0.0137], ["S", "16e", 0.2125, 0, 0.25], ["S", "32g", 0.0307, 0.0136, 0.8759]], "relaxed_in": "r²SCAN+rVV10", "starting_structure": "a calculated one from the Materials Project"}, "ground_state": {"method": "r²SCAN+rVV10", "program": "dft", "energy_above_hull_meV_per_atom": 0, "magnetic_order": "none"}, "notes_on_the_results": {"notes": ["The bands are r²SCAN's, corrected by a fit to HSE06's own levels at 33 k-points. Near the edges the fit misses a point that is left out of it by about 8 meV, on average.", "The bands have a gap of 3.36 eV, against a gap of 2.57 eV in r²SCAN.", "Within 0.3 eV of their top, the valence bands have maxima at Γ (one valley, shared by 2 bands) and at Γ (one valley, 0.29 eV lower). Near the valence band's top the fit misses one of HSE06's own levels by 35 meV, so a valley there may be only the fit's, and the holes' masses and coefficients may be well off.", "These bands leave out spin–orbit coupling, which in so large a cell could need more than the 108 GiB of memory that we gave a run. It would change the coefficient wherever it splits or moves a band's edge, and may well split the holes', which several bands share. In the DFT code's r²SCAN, the bands have a gap of 2.57 eV with it, and a gap of 2.57 eV without."]}, "run_times": {"this_property": ["r²SCAN single point (48 atoms, 2×2×2 k-mesh): 22 s on 4 vCPUs (AMD EPYC).", "r²SCAN single point (48 atoms, 32 k-points): 20 s on 16 vCPUs (AMD EPYC).", "r²SCAN single point with band energies, 3 runs (48 atoms, 2×2×2 k-mesh): from 20 s (bands at 6 k-points) to 40 s (bands at 31 k-points) on 16 vCPUs (AMD EPYC), summing to 84 s.", "r²SCAN single point with band energies, 4 runs (48 atoms, 2×2×2 k-mesh): from 18 s (bands at 3 k-points) to 59 s (bands at 44 k-points) on 16 vCPUs, summing to 2.1 min.", "Gaussian-process model of a hybrid's correction to the bands, 3 runs: 1 to 2 s each on 4 vCPUs (Intel Xeon), summing to 4 s.", "HSE06 single point with band energies, 5 runs (48 atoms, 9 k-points, bands at 6 k-points, light settings): 34 to 75 s each on 32 vCPUs (Intel Xeon), summing to 3.9 min.", "BoltzTraP2, band interpolation and Boltzmann transport (48 atoms, 43 bands, 55 irreducible k-points): 4 s on 4 vCPUs (Intel Xeon).", "BoltzTraP2, band interpolation and search for valleys (48 atoms, 43 bands, 55 irreducible k-points): 2 s on 4 vCPUs (Intel Xeon).", "Together these used 3.1 vCPU-hours."]}}